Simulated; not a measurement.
{"series": "on bare InAs(110): HY dissociates at a bond to H", "what_changes": "the molecule HY", "about": "These values are gathered from the members' own records, and the series may have further members that aren't given here. A pair of members is compared in the methods that have both. The methods disagree on it if two put it in opposite orders, each by more than any stated margin, and it's otherwise too close to tell if one is within that margin. Signs are counted likewise. A percentage is null where the mean size is within the margin. Agreement between methods doesn't show that they're right.", "quantities": [{"quantity": "the barrier from the lowest earlier minimum on the surface to the saddle, in eV"}, {"quantity": "the largest rise on the whole way from the reactants to the products, any desorption included, in eV"}, {"quantity": "the saddle's energy from the gas, in eV"}, {"quantity": "the adsorption energy, in eV", "methods_and_checks": ["Plane-wave PAW DFT on slabs in the DFT code, with no zero-point terms. A learned potential proposed the structures, r²SCAN+rVV10 converged them, and any other method is a single point on those. This sort of step missed our check against measurements. Against 2 measured activation energies of water's and methanol's sticking on Si(001), with zero-point terms added, r²SCAN+rVV10 was off by 0.45 eV on average (123% of their mean size), and too low in each. On the same structures the error was 0.27 eV (74%) in HSE06-D3(BJ), 0.33 eV (92%) in rev-vdW-DF2, 0.15 eV (40%) in RPBE. An apparent activation energy of sticking is only a rough measure of the saddle's energy from the gas. No precursor was checked. RPBE has no dispersion term, so can put a state that dispersion binds, as it does a large adsorbed molecule, far too high. The methods' agreement is therefore also counted without it."], "members": [{"member": "H₂", "r²SCAN+rVV10": -0.08, "HSE06-D3(BJ)": -0.11, "rev-vdW-DF2": -0.06, "RPBE": 0.05, "ωB97M-V": -0.11}, {"member": "H₂O", "r²SCAN+rVV10": -0.88, "HSE06-D3(BJ)": -0.82, "rev-vdW-DF2": -0.72, "RPBE": -0.4, "ωB97M-V": -0.84}, {"member": "H₂S", "r²SCAN+rVV10": -0.79, "HSE06-D3(BJ)": -0.88, "rev-vdW-DF2": -0.69, "RPBE": -0.24, "ωB97M-V": -0.73}, {"member": "MeOH", "r²SCAN+rVV10": -0.92, "HSE06-D3(BJ)": -0.88, "rev-vdW-DF2": -0.76, "RPBE": -0.31, "ωB97M-V": -0.92}, {"member": "NH₃", "r²SCAN+rVV10": -1.16, "HSE06-D3(BJ)": -1.16, "rev-vdW-DF2": -0.99, "RPBE": -0.61, "ωB97M-V": -1.16}, {"member": "N₂H₄", "r²SCAN+rVV10": -1.26, "HSE06-D3(BJ)": -1.25, "rev-vdW-DF2": -1.08, "RPBE": -0.6, "ωB97M-V": -1.24}], "agreement": {"margin": 0.03, "all methods but RPBE": {"on_each_member's_sign": {"agree": 6, "disagree": 0}, "on_each_pair's_order": {"agree": 13, "disagree": 1, "too_close_to_tell": 1}}, "all methods": {"on_each_member's_sign": {"agree": 5, "disagree": 1}, "on_each_pair's_order": {"agree": 11, "disagree": 2, "too_close_to_tell": 2}}, "HSE06-D3(BJ) against r²SCAN+rVV10": {"on_each_member's_sign": {"agree": 6, "disagree": 0}, "on_each_pair's_order": {"agree": 13, "disagree": 1, "too_close_to_tell": 1}, "mean_difference": -0.00167, "mean_absolute_difference_as_percent_of_the_mean_size": 4.5, "mean_absolute_difference_in_changes_between_members_as_percent_of_their_mean_size": 13.8}, "rev-vdW-DF2 against r²SCAN+rVV10": {"on_each_member's_sign": {"agree": 6, "disagree": 0}, "on_each_pair's_order": {"agree": 14, "disagree": 0, "too_close_to_tell": 1}, "mean_difference": 0.132, "mean_absolute_difference_as_percent_of_the_mean_size": 15.5, "mean_absolute_difference_in_changes_between_members_as_percent_of_their_mean_size": 14.3}, "ωB97M-V against r²SCAN+rVV10": {"on_each_member's_sign": {"agree": 6, "disagree": 0}, "on_each_pair's_order": {"agree": 15, "disagree": 0}, "mean_difference": 0.015, "mean_absolute_difference_as_percent_of_the_mean_size": 2.9, "mean_absolute_difference_in_changes_between_members_as_percent_of_their_mean_size": 8.4}, "RPBE against r²SCAN+rVV10": {"on_each_member's_sign": {"agree": 5, "disagree": 1}, "on_each_pair's_order": {"agree": 13, "disagree": 1, "too_close_to_tell": 1}, "mean_difference": 0.497, "mean_absolute_difference_as_percent_of_the_mean_size": 58.5, "mean_absolute_difference_in_changes_between_members_as_percent_of_their_mean_size": 43.1}}}, {"quantity": "the reaction energy, in eV", "methods_and_checks": ["Plane-wave PAW DFT on slabs in the DFT code, with no zero-point terms. A learned potential proposed the structures, r²SCAN+rVV10 converged them, and any other method is a single point on those. This sort of step missed our check against measurements. Against 2 measured activation energies of water's and methanol's sticking on Si(001), with zero-point terms added, r²SCAN+rVV10 was off by 0.45 eV on average (123% of their mean size), and too low in each. On the same structures the error was 0.27 eV (74%) in HSE06-D3(BJ), 0.33 eV (92%) in rev-vdW-DF2, 0.15 eV (40%) in RPBE. An apparent activation energy of sticking is only a rough measure of the saddle's energy from the gas. No precursor was checked. RPBE has no dispersion term, so can put a state that dispersion binds, as it does a large adsorbed molecule, far too high. The methods' agreement is therefore also counted without it."], "members": [{"member": "H₂", "r²SCAN+rVV10": 0.07, "HSE06-D3(BJ)": 0.01, "rev-vdW-DF2": 0.21, "RPBE": 0.36, "ωB97M-V": -0.04}, {"member": "H₂O", "r²SCAN+rVV10": -0.15, "HSE06-D3(BJ)": -0.05, "rev-vdW-DF2": -0.01, "RPBE": 0.27, "ωB97M-V": -0.13}, {"member": "H₂S", "r²SCAN+rVV10": -0.83, "HSE06-D3(BJ)": -0.92, "rev-vdW-DF2": -0.68, "RPBE": -0.28, "ωB97M-V": -0.86}, {"member": "MeOH", "r²SCAN+rVV10": -0.17, "HSE06-D3(BJ)": -0.08, "rev-vdW-DF2": -0.05, "RPBE": 0.38, "ωB97M-V": -0.15}, {"member": "NH₃", "r²SCAN+rVV10": 0.18, "HSE06-D3(BJ)": 0.2, "rev-vdW-DF2": 0.3, "RPBE": 0.63, "ωB97M-V": 0.15}, {"member": "N₂H₄", "r²SCAN+rVV10": -0.37, "HSE06-D3(BJ)": -0.26, "rev-vdW-DF2": -0.2, "RPBE": 0.44, "ωB97M-V": -0.29}], "agreement": {"margin": 0.03, "all methods but RPBE": {"on_each_member's_sign": {"agree": 4, "disagree": 1, "too_close_to_tell": 1}, "on_each_pair's_order": {"agree": 14, "disagree": 0, "too_close_to_tell": 1}}, "all methods": {"on_each_member's_sign": {"agree": 2, "disagree": 4}, "on_each_pair's_order": {"agree": 10, "disagree": 4, "too_close_to_tell": 1}}, "HSE06-D3(BJ) against r²SCAN+rVV10": {"on_each_member's_sign": {"agree": 5, "disagree": 0, "too_close_to_tell": 1}, "on_each_pair's_order": {"agree": 14, "disagree": 0, "too_close_to_tell": 1}, "mean_difference": 0.0283, "mean_absolute_difference_as_percent_of_the_mean_size": 26.6, "mean_absolute_difference_in_changes_between_members_as_percent_of_their_mean_size": 24.3}, "rev-vdW-DF2 against r²SCAN+rVV10": {"on_each_member's_sign": {"agree": 5, "disagree": 0, "too_close_to_tell": 1}, "on_each_pair's_order": {"agree": 14, "disagree": 0, "too_close_to_tell": 1}, "mean_difference": 0.14, "mean_absolute_difference_as_percent_of_the_mean_size": 47.5, "mean_absolute_difference_in_changes_between_members_as_percent_of_their_mean_size": 5.3}, "ωB97M-V against r²SCAN+rVV10": {"on_each_member's_sign": {"agree": 5, "disagree": 1}, "on_each_pair's_order": {"agree": 14, "disagree": 0, "too_close_to_tell": 1}, "mean_difference": -0.00833, "mean_absolute_difference_as_percent_of_the_mean_size": 16.4, "mean_absolute_difference_in_changes_between_members_as_percent_of_their_mean_size": 18.0}, "RPBE against r²SCAN+rVV10": {"on_each_member's_sign": {"agree": 3, "disagree": 3}, "on_each_pair's_order": {"agree": 10, "disagree": 3, "too_close_to_tell": 2}, "mean_difference": 0.512, "mean_absolute_difference_as_percent_of_the_mean_size": 173.4, "mean_absolute_difference_in_changes_between_members_as_percent_of_their_mean_size": 48.4}}}]}